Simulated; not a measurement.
{"formula": "CaTe", "space_group": "Fm-3m", "property": "relaxed structure and formation energy", "method": {"name": "r²SCAN+rVV10", "program": "dft", "known_error": "On compounds with a large volume per atom in our tests, it missed measured formation enthalpies by 0.06 eV per atom and volumes by 1.7% on average. Its competing phases and elements may have used any of our builds. Put on one zero, their energies agreed within 0.13 meV per atom in nine of ten, but about one magnetic run in fifty ended in another state."}, "notes": ["A learned potential took the relaxation's first steps, and DFT finished it. No distortion of lower symmetry was looked for, except any that an order of spins or orbitals brings, so the crystal may be unstable against one.", "The values with spin–orbit coupling rest on a further run, with no atom moved. All the others leave it out.", "The hull is built from a list of measured and predicted phases of these elements, in the same method. Most of those were relaxed by a learned potential and then loosely by DFT, which in a few left the potential's cell as it was.", "The formation energy is relative to fcc Ca and trigonal Te.", "The gap in r²SCAN+rVV10 is typically 20 to 30% too narrow, by our tests.", "With spin–orbit coupling a gap in r²SCAN+rVV10 is usually too narrow, so it needn't be nearer the real one than the gap without."], "caution": "Some of these results are doubtful; see the notes after them.", "values": {"formation_energy_eV_per_atom": -1.927, "energy_above_hull_meV_per_atom": 0, "cohesive_energy_eV_per_atom": 4.29, "band_gap_eV": 1.88, "gap_is_direct": false, "least_direct_gap_eV": 3.01, "density_g_per_cm3": 4.35, "volume_Å3_per_atom": 31.97, "magnetic_order": "none", "formation_energy_with_spin_orbit_eV_per_atom": -1.918, "band_gap_with_spin_orbit_eV": 1.6, "least_direct_gap_with_spin_orbit_eV": 2.78, "dimensions_of_bonding": 3, "is_polar": false, "nearest_neighbours_Å": {"Ca–Te": 3.17}, "neighbours": {"Ca": "6 Te at 3.17 Å [CaTe₆ octahedron]", "Te": "6 Ca at 3.17 Å"}, "lowest_mixture_of_other_formulas": [{"formula": "CaTe2", "space_group": "I4/mcm", "share_of_atoms": 0.75, "formation_energy_eV_per_atom": -1.239, "structure_is_by_analogy": true}, {"formula": "Ca", "share_of_atoms": 0.25}], "energy_above_that_mixture_meV_per_atom": -998}, "measured": ["Measured at an unlisted temperature: a = 6.345 Å (Wyckoff, Crystal Structures, volume 1, 1963; COD 9008608). The relaxed volume is 0.1% larger.", "The measured bulk modulus is 41.8 GPa (quoted by Rakesh Roshan et al., arXiv:2110.13857, 2021).", "Measured: cohesive energy 662 kJ/mol (heats of formation).", "Measured: cohesive energy 662 kJ/mol, or 3.43 eV per atom (heats of formation).", "Measured: density 4.33 g/cm³ (B1).", "Measured: formation enthalpy -272.1 kJ/mol.", "Measured: formation enthalpy -65 kcal/mol (NaCl type, 298 K).", "Measured: optical gap 4.1 eV.", "Measured: volume 31.93 Å³/atom (diffraction)."], "structure": {"cell": {"a": 6.347}, "sites": [["Ca", "4a", 0, 0, 0], ["Te", "4b", 0.5, 0.5, 0.5]], "relaxed_in": "r²SCAN+rVV10", "before_relaxation": {"source": "a measured one from the Crystallography Open Database", "space_group": "Fm-3m", "cell": {"a": 6.345}, "sites": [["Ca", "4a", 0, 0, 0], ["Te", "4b", 0.5, 0.5, 0.5]]}}, "notes_on_the_results": {"notes": ["Through its 6 Te, Ca shares edges with 12 Ca, and corners with 6 Ca (Ca–Te–Ca 180°).", "Learned potentials relaxed some other structures of this formula and put them higher, and DFT didn't calculate them, so one may still be lower. The nearest are in space groups P6_3/mmc and Pm-3m, and are estimated to lie about 45 and 340 meV per atom higher.", "The relaxed crystal is itself among the listed phases, one from the Materials Project, and the Materials Project or the COD lists a sample in its space group.", "No moments survive from a start with parallel spins.", "The band gap is indirect, from Γ to X. The least direct gap lies at X."]}, "run_times": {"relaxation_and_ground_state": ["r²SCAN+rVV10 single point, 3 runs (2 atoms): from 2 s (5×5×5 k-mesh) to 4 s (9×9×9 k-mesh) on 4 vCPUs, summing to 9 s.", "r²SCAN+rVV10 relaxation (2 atoms, 5×5×5 k-mesh, 4 steps): 6 s on 4 vCPUs (Intel Xeon Platinum 8488C).", "r²SCAN+rVV10 single point with band energies, 4 runs (2 atoms, 5×5×5 k-mesh): from 2 s (bands at 4 k-points) to 5 s (bands at 12 k-points) on 4 vCPUs, summing to 13 s.", "r²SCAN+rVV10+SOC single point with band energies (2 atoms, 5×5×5 k-mesh, bands at 9 k-points): 5 s on 4 vCPUs (Intel Xeon 6975P-C).", "r²SCAN+rVV10+SOC single point with band energies (2 atoms, 5×5×5 k-mesh, with a search for the band edges over many further k-points): 3 s on one H100 GPU.", "Together these used 2.2 vCPU-minutes and 3 s of an H100."]}}